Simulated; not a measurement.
{"formula": "LaPtSiN", "space_group": "P4/nmm", "property": "relaxed structure and formation energy", "method": {"name": "r²SCAN", "program": "dft", "known_error": "On compounds other than oxides and halides in our tests, it missed measured formation enthalpies by 0.06 eV per atom and volumes by 1.6% on average. Its competing phases and elements may have used any of our builds. Put on one zero, their energies agreed within 0.13 meV per atom in nine of ten, but about one magnetic run in fifty ended in another state."}, "notes": ["A learned potential took the relaxation's first steps, and DFT finished it. No distortion of lower symmetry was looked for, except any that an order of spins or orbitals brings, so the crystal may be unstable against one.", "The values with spin–orbit coupling rest on a further run, with no atom moved. All the others leave it out.", "The hull is built from a list of measured and predicted phases of these elements, in the same method. Most of those were relaxed by a learned potential and then loosely by DFT, which in a few left the potential's cell as it was.", "In our tests the cohesive energies of 22 transition metals missed by 0.4 eV per atom on average, and a compound carries its elements' errors in proportion.", "The states at the Fermi level are averaged over about 0.1 eV.", "The formation energy is relative to double hcp La, fcc Pt, diamond Si and N₂ molecules.", "Our list of phases has no other structure of this formula, so none was compared."], "values": {"formation_energy_eV_per_atom": -1.366, "energy_above_hull_meV_per_atom": 20, "cohesive_energy_eV_per_atom": 6.13, "band_gap_eV": 0.0, "states_at_fermi_level_per_eV_per_atom": 0.37, "unenhanced_sommerfeld_coefficient_mJ_per_K2_per_mol_of_atoms": 0.87, "density_g_per_cm3": 9.32, "volume_Å3_per_atom": 16.75, "magnetic_order": "none", "formation_energy_with_spin_orbit_eV_per_atom": -1.358, "band_gap_with_spin_orbit_eV": 0.0, "states_at_fermi_level_with_spin_orbit_per_eV_per_atom": 0.37, "dimensions_of_bonding": 3, "is_polar": false, "nearest_neighbours_Å": {"Si–N": 1.73, "La–N": 2.43, "Pt–Si": 2.43}, "neighbours": {"La": "5 N (1 at 2.43 and 4 at 2.82 Å), 4 Si at 3.20 Å, 4 Pt at 3.54 Å and 8 La (4 at 3.85 and 4 at 3.97 Å)", "Pt": "4 Si at 2.43 Å and 4 Pt at 2.81 Å", "Si": "1 N at 1.73 Å, 4 Pt at 2.43 Å and 4 La at 3.20 Å", "N": "1 Si at 1.73 Å and 5 La (1 at 2.43 and 4 at 2.82 Å) [NSiLa₅ octahedron, uneven bonds, angles 86 to 94°]"}, "shortest_distances_of_other_pairs_Å": {"Si–Si": 3.96}, "lowest_mixture_of_other_formulas": [{"formula": "LaPt2Si", "space_group": "Cmcm", "share_of_atoms": 0.429, "formation_energy_eV_per_atom": -1.232, "structure_is_from": "OQMD"}, {"formula": "La5Si3N9", "space_group": "Cmce", "share_of_atoms": 0.26, "formation_energy_eV_per_atom": -1.586, "structure_is_from": "the Materials Project"}, {"formula": "La3Si6N11", "space_group": "P4bm", "share_of_atoms": 0.204, "formation_energy_eV_per_atom": -1.529, "structure_is_from": "the Materials Project"}, {"formula": "LaPtSi", "space_group": "I4_1md", "share_of_atoms": 0.107, "formation_energy_eV_per_atom": -1.249, "structure_is_from": "the Materials Project"}], "energy_above_that_mixture_meV_per_atom": 20}, "structure": {"origin_choice": 2, "cell": {"a": 3.972, "c": 8.492}, "sites": [["La", "2c", 0.25, 0.25, 0.3452], ["Pt", "2a", 0.75, 0.25, 0], ["Si", "2c", 0.25, 0.25, 0.8353], ["N", "2c", 0.25, 0.25, 0.631]], "relaxed_in": "r²SCAN", "before_relaxation": {"source": "a calculated one from the Alexandria database", "space_group": "P4/nmm", "origin_choice": 2, "cell": {"a": 3.992, "c": 8.513}, "sites": [["La", "2c", 0.25, 0.25, 0.3456], ["Pt", "2a", 0.75, 0.25, 0], ["Si", "2c", 0.25, 0.25, 0.8342], ["N", "2c", 0.25, 0.25, 0.6293]]}}, "notes_on_the_results": {"notes": ["Through its 5 N, La shares edges with 8 La, and corners with 4 La (La–N–La 172°). That count leaves out Pt and Si.", "No lower state came from starting with parallel or opposed spins. The first, coarse run had moments, which died in the relaxation."]}, "run_times": {"relaxation_and_ground_state": ["The learned potential PET-MAD, first guess at the structure, which DFT may not use (8 atoms): 9 s on 4 vCPUs (AMD EPYC).", "r²SCAN single point, 9 runs (8 atoms): from 6 s (294 k-points, light settings) to 15 s (294 k-points, spin-polarised, light settings) on 4 vCPUs (AMD EPYC), summing to 93 s.", "r²SCAN single point, 3 runs (16 atoms, spin-polarised, light settings): from 7 s (196 k-points) to 9 s (147 k-points) on 16 vCPUs (AMD EPYC), summing to 23 s.", "r²SCAN relaxation, 3 runs (8 atoms): from 8 s (648 k-points, 5 steps) to 14 s (294 k-points, spin-polarised, 6 steps) on 16 vCPUs (AMD EPYC), summing to 34 s.", "r²SCAN single point with band energies (8 atoms, 384 k-points, bands at 164 k-points): 15 s on 4 vCPUs (AMD EPYC).", "r²SCAN single point with density of states (8 atoms, 128 k-points, 1,024-point k-mesh for the density of states): 15 s on 4 vCPUs (AMD EPYC).", "r²SCAN+SOC single point with density of states (8 atoms, 128 k-points, 1,024-point k-mesh for the density of states): 14 s on 16 vCPUs (AMD EPYC).", "Together these used 28 vCPU-minutes."]}}